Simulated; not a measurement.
{"formula": "Ti4Nb4Ir", "space_group": "I4/mmm", "property": "optical response and colour of a metal", "method": {"name": "r²SCAN", "program": "dft", "known_error": "In our tests on 21 metals, its reflectance near 633 nm missed the measured one by 4 percentage points in the median, but by 19 to 28 in copper, TiN and AuAl₂, and in an earlier test by 38 in VN."}, "notes": ["The spectrum is that of independent particles, without local fields or spin–orbit coupling. The free electrons' damping isn't calculated, but taken as 0.1 eV. The transitions between bands are smeared by 0.1 eV, and their lifetimes, which would smooth peaks and dips, are left out.", "A reflectance is a flat surface's at normal incidence, and the colour is that of its mirror reflection in daylight. They and ε are means over polarisations. The film is free-standing and has that mean ε, and the sunlight is AM1.5G. The sphere is far smaller than the wavelength, and a value for a range is a mean over photon energy.", "The lowest plasmon is taken as the first energy at which ε₁ rises through zero with an ε₂ under 2, or under 5 if that zero is sharp. The strongest peak of energy loss can lie far higher. Over 8 eV ε₁ often grazes zero, so the plasmon can be many eV wide, and another zero could have counted. Its energy hasn't been tested against measurement."], "structure": {"cell": {"a": 9.758, "c": 3.184}, "sites": [["Ti", "8h", 0.3414, 0.3414, 0], ["Nb", "8i", 0.3341, 0, 0], ["Ir", "2a", 0, 0, 0]], "relaxed_in": "r²SCAN", "starting_structure": "a calculated one from the Alexandria database"}, "values": {"unscreened_plasma_energy_of_free_electrons_eV": 3.86, "least_unscreened_plasma_energy_over_polarisations_eV": 2.97, "polarisation_of_plasmon_and_onset": "along c", "lowest_plasmon_eV": 10.68, "interband_onset_eV": null, "reflectance_percent": {"450 nm": 55, "550 nm": 59, "633 nm": 63, "650 nm": 63}, "permittivity_at_633_nm": {"ε1": -6.2, "ε2": 28}, "interband_ε2": {"0.5 eV": 124, "0.75 eV": 81, "1 eV": 49, "1.25 eV": 37, "1.5 eV": 37, "2 eV": 26, "3 eV": 19, "5 eV": 11}, "plasmonic_quality_−ε1/ε2_at_633_nm": 0.23, "colour_CIELAB": {"L*": 82, "a*": 1, "b*": 4, "C*": 4}, "sunlight_absorbed_by_an_opaque_piece_percent": 35, "daylight_through_a_10_nm_film_percent": 18, "width_of_hyperbolic_range_eV": 0.0, "absorption_of_a_small_sphere_in_water_um2_per_um3": {"400 to 700 nm": 12, "700 to 1350 nm": 3.7}, "mean_interband_ε2_from_800_to_2500_nm": 60}, "ground_state": {"method": "r²SCAN", "program": "dft", "energy_above_hull_meV_per_atom": 41, "magnetic_order": "none"}, "notes_on_the_results": {"notes": ["The free electrons' plasma energy is 3.86 eV (3.0 across c and 5.2 along c). The plasmon is given for light polarised along c, where the crystal conducts best. With the transitions between bands, the lowest plasmon lies at 10.68 eV, where that polarisation's ε₁ rises through zero and ε₂, with the free electrons' part, is 1.4.", "For light polarised along c, the ε₂ of the transitions between bands is already over 1 at 0.3 eV, the lowest energy that is looked at, so no onset is given. A clear window, in which it stays under 1 just above the plasmon, is looked for only where the plasmon lies under 5 eV.", "The absorption of a small sphere of it in water has no strong, clear peak between 0.5 and 5 eV, but rises to 41 μm² per μm³ by 5 eV. The sphere's plasmon needs ε₁ near −3.5 and a small ε₂.", "From 3.60 eV to 3.90 eV, ε₁ is negative for one polarisation and positive for another, and that is the widest of several such stretches. But to count as hyperbolic it has to be larger in size than ε₂ in both, and no such range is 0.05 eV wide. Within that stretch it comes nearest at 3.80 eV, where ε is 0.46 + 18i across c and −4.2 + 18i along c."]}, "run_times": {"this_property": ["r²SCAN single point with independent-particle optics (9 atoms, 648 k-points, 152 bands, k·p interpolation between the k-points): 1.7 min on 4 vCPUs (AMD EPYC)."]}}